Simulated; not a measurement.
{"formula": "NiTiMoO6", "space_group": "P4_2nm", "property": "band gap and magnetic moments under pressure", "method": {"name": "r²SCAN+U (U = 2.4 eV on Ni, 1.4 eV on Ti and 2.7 eV on Mo), from cells of slightly less and more volume with the shape and atoms relaxed, at 0 K", "program": "dft", "known_error": "In our tests of r²SCAN on nine mostly stiff crystals without moments, the gap's dE/d ln V was on average 1.0 eV from the measured one and its dE/dP 7 meV per GPa, though a soft crystal's error per GPa can be many times that, and those tests say nothing of a magnet's slopes."}, "notes": ["The remaining notes are on the crystal's structure and ground state.", "In our tests on oxides of divalent Mn or Ni, the gap in r²SCAN with a U was mostly too narrow, by up to 1.8 eV.", "r²SCAN+U can choose the wrong magnetic order, or give one to a crystal that really has none."], "caution": "Some of these results are doubtful; see the notes after them.", "values": {"gap_slope_with_pressure_meV_per_GPa": null, "gap_slope_with_log_volume_eV": null, "least_direct_gap_slope_with_log_volume_eV": null, "log_moment_slope_with_log_volume": null, "hydrostatic_bulk_modulus_GPa": null}, "structure": {"cell": {"a": 4.645, "c": 8.86}, "sites": [["Ni", "2a", 0, 0, 0], ["Ti", "2a", 0, 0, 0.3286], ["Mo", "2a", 0, 0, 0.6661], ["O", "4c", 0.189, 0.189, 0.5027], ["O", "4c", 0.2018, 0.2018, 0.82], ["O", "4c", 0.2061, 0.2061, 0.1729]], "relaxed_in": "r²SCAN+U (U = 2.4 eV on Ni, 1.4 eV on Ti and 2.7 eV on Mo)", "starting_structure": "a calculated one from the Alexandria database"}, "ground_state": {"method": "r²SCAN+U", "program": "dft", "energy_above_hull_meV_per_atom": 57, "band_gap_eV": 1.82, "magnetic_order": "antiferromagnetic"}, "notes_on_the_results": {"notes": ["The atoms move on by up to 0.24 Å once they are relaxed more tightly, even with no strain, so the numbers that follow may be far off, and don't count as results. With 2% less and more volume (steps of 0.02 in ln V), and the shape and atoms relaxed, in the same magnetic order, the pressure changes by +3.63 and −3.17 GPa, which is a bulk modulus of 170 GPa. Each 1% of volume changes a by 0.40% and c by 0.20%. With no strain, the r²SCAN+U gap comes out at 2.25 eV when the crystal is relaxed again, and not 1.82, so no slope is given. From the squeezed cell to the stretched one, the conduction bands begin 2.224, 2.248 and 2.281 eV above the top of the valence bands. The integral of the spin density's size, which is 0.22 μB per atom, changes by −0.32% when squeezed and by +0.27% when stretched, so d ln m/d ln V is 0.15.", "A small strain leads to a lower energy, so the structure may be unstable, and these results are for it with its symmetry kept."]}, "run_times": {"this_property": ["r²SCAN+U relaxation in a fixed cell, 7 runs (36 atoms, 108 k-points, spin-polarised): from 4.3 min (4 steps) to 16 min (10 steps) on 16 vCPUs, summing to 72 min.", "r²SCAN+U single point with band energies, 3 runs (36 atoms, 108 k-points, spin-polarised): from 41 s to 2.0 min (both of those: bands at 53 k-points) on 16 vCPUs, summing to 3.8 min.", "Together these used 20 vCPU-hours."]}}